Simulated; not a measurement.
{"material": "perovskite SrTiO₃ with 1 Ba for Sr in 4 formula units, as a (110) film at −2% biaxial strain", "wanted": "its permittivity, soft modes and gap, as a capacitor's dielectric", "series": ["perovskite SrTiO₃ with 1 Ba for Sr in 4 formula units, as a (hkl) film at −2% biaxial strain: the film's plane changes", "perovskite SrTiO₃ with n times 1 Ba for Sr, with its cations in a quasi-random order, as a (110) film at −2% biaxial strain: the share changes", "perovskite SrTiO₃ with 1 Ba for Sr in 4 formula units, as a (110) film under biaxial strain: the strain changes", "perovskite SrTiO₃ with n times 1 Ba for Sr, in the lowest arrangement found, as a (110) film at −2% biaxial strain: the share changes"], "method": "Plane-wave PAW DFT in VASP 6.6.1 (a patched build, r10), at 0 K and without spin, in a neutral periodic cell, Sr₃BaTi₄O₁₂. It has a cutoff of 600 eV, mostly the GW potentials, a correction for Pulay stress, and 16 k-points, moved a quarter of a step off Γ. The learned potential PET-MAD searched for distortions from 33 shaken starts, and PBEsol relaxed its lowest 2 minima and went on from the lowest. Each functional relaxed the atoms and the lattice itself, and went on downhill wherever a vibration at Γ was unstable, alone or with a strain, whose stiffness was taken from the learned potential. So only distortions with this cell's period were tried. The film is a bulk cell with no surfaces, which can stretch and shear out of its plane. Its strain is counted from the stress-free cell's lattice in the same functional, made cubic at its own volume, and is positive in tension. Force constants are by central differences: along all 57 directions in PBEsol, and along the soft and polar ones (12 in r²SCAN+rVV10 and 13 in the LDA) in the others, with PBEsol's between the rest. Optical permittivities and Born charges are by perturbation theory, which VASP doesn't have for meta-GGAs. So each permittivity that is labelled r²SCAN+rVV10 has that functional's structure and forces, but PBEsol's optical part and Born charges on that structure. For fields of 1 MV/cm, the atoms are relaxed at fixed strain under the field's forces on their zero-field Born charges, with the symmetry that the field leaves. Gaps are on a finer mesh through Γ. A hybrid's is for the r²SCAN+rVV10 structure, as PBEsol's gap there plus the hybrid's change from it on a coarse mesh. The dielectric-dependent hybrid is PBE0 with its share of exact exchange set to 1 over PBEsol's mean optical permittivity there.", "definitions": "Permittivities are relative and at fixed strain, for one domain with classical ions at 0 K, and have no part from moving walls, hopping defects or carriers. a, b and c are the conventional axes of the ideal perovskite structure, as this cell deforms them. Where it shears them, values along a, b and c are along the three perpendicular directions that lie nearest to them. A mean is a third of the trace. A numerical range is for every force constant being 0.1 eV/Å² stiffer or softer, and a permittivity is given as over a value where a direction that carries a dipole is too flat to resolve. The permittivity between two fields is the change in electric displacement over the change in field, each applied to the relaxed cell. An axis's soft mode is the lowest transverse vibration that gives at least a tenth of the ions' permittivity along it, or else the one that gives most. Where several give about a tenth, a slight change in the forces can change which that is. Even with no strain, a film's plane can split equal vibrations, and so their share. A negative frequency is an imaginary one. A polar distortion is one that allows a polarisation which the ions on their ideal sites wouldn't, and may be only a dopant's off-centring. Shifts are from the nearest ideal sites, less the anions' mean shift. Their polarisation has no part from the electrons, and includes that of the atoms that move around a dopant or vacancy, which isn't ferroelectricity. Space groups hold within 0.012 Å, and coordinations are Hoppe's effective ones. A cell's framework is the bonds of the cations on Ti's sites, up to 1.3 times each one's mean length. The cell counts as its phase while it keeps most of the ideal framework's bonds, gains few others, and keeps roughly its shape, so it may be tilted, distorted, or rebuilt around a dopant.", "known_errors": ["Against measurements, where the first method is judged by marks that were set beforehand. In these checks alone, a cell with any polar distortion counts as having a 1/ε of 0, since none of the measured crystals is ferroelectric.", "1/ε of titanates and KTaO₃ at room temperature, in r²SCAN+rVV10, PBEsol and the LDA: 5 values are off by a mean 46%, 61% and 32%, or with signs −43%, −61% and −12% (mark 20%). That misses. Scored again afterwards, with each polar cell's own permittivity: 5 values are off by a mean 36%, 42% and 32%, or with signs −33%, −41% and −12%.", "1/ε of rutile, titanates and BaZrO₃ under 50 K, in r²SCAN+rVV10, PBEsol and the LDA: 6 values are off by a mean 32%, 49% and 31%, or with signs −27%, −49% and −2.7% (mark 20%). That misses.", "1/ε between undoped oxides or their axes, in r²SCAN+rVV10, PBEsol and the LDA: 20 changes are off by 23%, 24% and 26% of their mean size (mark 50%); the sign is right in 20, 20 and 20 of 20 (mark 80%). That passes. Scored again afterwards, with each polar cell's own permittivity: 20 changes are off by 24%, 26% and 26% of their mean size; the sign is right in 20, 19 and 20 of 20.", "1/ε with doping or alloying, in rutile, perovskites and MgO, where Al in rutile has only a sign, in r²SCAN+rVV10, PBEsol and the LDA: 7 changes are off by 132%, 122% and 136% of their mean size (mark 50%); the sign is right in 8, 5 and 7 of 10 (mark 80%). That misses. Scored again afterwards, with each polar cell's own permittivity: 7 changes are off by 62%, 72% and 63% of their mean size; the sign is right in 8, 6 and 7 of 10.", "Whether a crystal, alloy or strained film is ferroelectric when cold, in r²SCAN+rVV10, PBEsol and the LDA: it's right in 17, 15 and 17 of 19 (mark 80%). That passes.", "Anatase's soft mode under strain, with no measurement on strained rutile, in r²SCAN+rVV10, PBEsol and the LDA: 3 changes are off by 113%, 121% and 62% of their mean size (mark 50%); the sign is right in 3, 3 and 3 of 3 (mark 100%). That misses.", "SrTiO₃'s permittivity between ±1 MV/cm at room temperature, from a fit that is probably extrapolated, and which of two directions in rutile a field lowers more, in r²SCAN+rVV10, PBEsol and the LDA: 1 value is off by 39%, 54% and 17%, or with signs 39%, 54% and 17% (mark 30%); the sign is right in 1, 1 and 1 of 1 (mark 100%). That misses.", "Undoped oxides' soft modes at room temperature, in r²SCAN+rVV10, PBEsol and the LDA: 11 values are off by a mean 17%, 27% and 15%, or with signs −14%, −27% and −9% (mark 15%). That misses.", "Lattice constants from rutile to RuO₂, IrO₂ and SnO₂, in r²SCAN+rVV10, PBEsol and the LDA: 6 changes are off by 10%, 17% and 16% of their mean size (mark 20%); the sign is right in 6, 6 and 6 of 6 (mark 100%). That passes.", "Undoped oxides' lattice constants at room temperature, in r²SCAN+rVV10, PBEsol and the LDA: 12 values are off by a mean 0.2%, 0.3% and 1.2%, or with signs −0.2%, −0.3% and −1.2% (mark 0.5%). That passes.", "Undoped oxides' optical permittivity, which for the first method is PBEsol's on its structure, in r²SCAN+rVV10, PBEsol and the LDA: 7 values are off by a mean 15%, 16% and 15%, or with signs 15%, 16% and 15% (mark 10%). That misses.", "Undoped oxides' gaps, mostly optical ones, in HSE06, the dielectric-dependent hybrid, r²SCAN+rVV10, PBEsol and the LDA: 18 values are off by a mean 8%, 6%, 29%, 42% and 40%, or with signs −2.6%, 3.0%, −29%, −42% and −40% (mark 10%); 11 changes are off by 38%, 20%, 38%, 48% and 43% of their mean size (mark 50%); the sign is right in 10, 11, 10, 9 and 10 of 11 (mark 80%). That passes.", "Undoped SrTiO₃ is slightly ferroelectric here in r²SCAN+rVV10 and PBEsol, but not in the LDA, so a change that undoes this can raise its permittivity. The real crystal isn't polar even when cold, because of its ions' quantum motion, which is left out here.", "A ferroelectric cell's permittivity is that of one frozen domain. So a dopant or strain that makes it more polar can lower it here, and yet raise it at room temperature, by bringing the Curie point nearer. No such permittivity has a check against measurements.", "A finer k-mesh moved a soft mode's force constant by up to 0.1 eV/Å² in rutile, anatase and SrTiO₃, which is about 3% of a permittivity of 100, and 30% of one of 1,000. Equivalent axes can differ by as much. Four cases were repeated whole on finer meshes, which moved their gaps by under 1%.", "In the first 63 repeats in Quantum ESPRESSO, with other potentials, PBEsol's 1/ε differed by a median 3%. Soft crystals differed more: KTaO₃'s permittivity was about 330 here and 2,500 there, and BaO's 109 and 75.", "A doped cell is one arrangement, and not an average over them. So the arrangement, and the cell's shape, can decide the sign of a change, and of a trend with the share.", "The learned potential slightly favours polar forms. Of the first 135 cells that were searched again from another seed, two ended lower, by 1 and 4 meV per formula unit. "], "doubts": ["Some of these results are doubtful; see the notes after them."], "static_permittivity_normal_to_the_film": {"r²SCAN+rVV10": 112, "PBEsol": 115, "LDA": 419}, "static_permittivity_along_a_b_c": {"r²SCAN+rVV10": [112, 112, 107], "PBEsol": [126, 126, 127], "LDA": [441, 441, 109]}, "mean_static_permittivity": {"r²SCAN+rVV10": 111, "PBEsol": 127, "LDA": 331}, "principal_static_permittivities": {"r²SCAN+rVV10": [107, 112, 113], "PBEsol": [115, 127, 137], "LDA": [109, 419, 464]}, "optical_permittivity_along_a_b_c": {"PBEsol on the r²SCAN+rVV10 structure": [6.13, 6.13, 6.36], "PBEsol": [6.11, 6.11, 6.35], "LDA": [6.38, 6.38, 6.44]}, "normal to the film": {"static_permittivity's_numerical_range": {"r²SCAN+rVV10": [107, 118], "PBEsol": [106, 130], "LDA": [363, 496]}, "permittivity_between_fields_of_±1_MV_per_cm": {"r²SCAN+rVV10": 331, "PBEsol": 361, "LDA": 271}, "polarisation_gained_in_each_field_uC_per_cm2": {"r²SCAN+rVV10": [51.39, 7.08], "PBEsol": [55.21, 8.48], "LDA": [34.21, 13.55]}, "energy_stored_in_each_field_J_per_cm3": {"r²SCAN+rVV10": [3.44, 3.17], "PBEsol": [4.89, 4.12], "LDA": [7.22, 5.28]}}, "soft_mode_along_a_b_c_per_cm": {"r²SCAN+rVV10": [113, 113, 142], "PBEsol": [58, 58, 135], "LDA": [54, 54, 143]}, "its_share_of_the_ions'_permittivity": {"r²SCAN+rVV10": [0.11, 0.11, 0.29], "PBEsol": [0.1, 0.1, 0.49], "LDA": [0.3, 0.3, 0.31]}, "the_cell's_lowest_and_highest_optical_vibration_per_cm": {"PBEsol": [58, 840]}, "gap_eV": {"r²SCAN+rVV10": 2.31, "PBEsol": 2.0, "LDA": 1.94, "HSE06": 3.42, "dielectric-dependent hybrid": 3.36}, "dielectric-dependent_hybrid's_share_of_exact_exchange": 0.161, "space_group": {"r²SCAN+rVV10": "Pmm2, with a polar distortion", "PBEsol": "Pmm2, with a polar distortion", "LDA": "Pmm2, with a polar distortion"}, "a_b_c_A": {"r²SCAN+rVV10": [3.912, 3.912, 3.846], "PBEsol": [3.907, 3.907, 3.839], "LDA": [3.868, 3.868, 3.802]}, "angles_deg": {"r²SCAN+rVV10": [90.0, 90.0, 88.1], "PBEsol": [90.0, 90.0, 88.0], "LDA": [90.0, 90.0, 88.1]}, "volume_per_formula_unit_A3": {"r²SCAN+rVV10": 58.82, "PBEsol": 58.57, "LDA": 56.84}, "mean_polar_shift_of_Ti_along_a_b_c_A": {"r²SCAN+rVV10": [-0.066, -0.066, 0.0], "PBEsol": [-0.07, -0.07, 0.0], "LDA": [-0.029, -0.029, 0.0]}, "polarisation_of_the_ions'_shifts_by_formal_charges_uC_per_cm2": {"r²SCAN+rVV10": 14.1, "PBEsol": 14.7, "LDA": 6.2}, "mean_angle_at_the_anions_that_join_octahedra_deg": {"r²SCAN+rVV10": 175.5, "PBEsol": 173.3, "LDA": 172.2}, "as_a_film": {"normal_along_a_b_c": [0.71, 0.71, 0.0], "mean_stress_in_the_plane_GPa": {"r²SCAN+rVV10": -8.0, "PBEsol": -7.2, "LDA": -7.9}, "energy_over_the_stress-free_cell_meV_per_formula_unit": {"r²SCAN+rVV10": 55.3, "PBEsol": 50.2, "LDA": 54.9}}, "what_explains_them_in_r²SCAN+rVV10": {"by_element": {"Ba": {"mean_bond_A": 2.771, "shortest_bond_A": 2.72, "coordination": 11.9, "largest_shift_A": 0.05, "mean_PBEsol_born_charge_along_a_b_c_e": [2.78, 2.78, 2.74]}, "Sr": {"mean_bond_A": 2.736, "shortest_bond_A": 2.674, "coordination": 11.8, "largest_shift_A": 0.08, "mean_PBEsol_born_charge_along_a_b_c_e": [2.58, 2.58, 2.57]}, "Ti": {"mean_bond_A": 1.937, "shortest_bond_A": 1.89, "coordination": 5.8, "largest_shift_A": 0.1, "mean_PBEsol_born_charge_along_a_b_c_e": [6.82, 6.82, 7.32]}, "O": {"largest_shift_A": 0.04, "mean_PBEsol_born_charge_along_a_b_c_e": [-3.15, -3.15, -3.31]}}, "framework's_bonds": {"ideal": 24, "lost": 0, "new": 0}, "valence_edge": {"over_the_mean_potential_at_the_oxygen_cores_eV": 122.23, "elements'_shares": {"O": 0.99}}, "conduction_edge": {"over_the_mean_potential_at_the_oxygen_cores_eV": 124.54, "elements'_shares": {"Ti": 0.93}}}, "changes": {"from": "perovskite SrTiO₃ with 1 Ba for Sr in 4 formula units, as a (110) film at 0% biaxial strain", "1000 over the static permittivity normal to the film": {"r²SCAN+rVV10": 2.0, "PBEsol": 0.8, "LDA": -1.0, "methods_agree_on_the_sign": "no"}, "1000 over the mean static permittivity": {"r²SCAN+rVV10": 4.0, "PBEsol": 2.2, "LDA": 0.6, "methods_agree_on_the_sign": "yes"}, "the permittivity between fields of ±1 MV/cm normal to the film": {"r²SCAN+rVV10": 17.0, "PBEsol": 28.0, "LDA": -11.0, "methods_agree_on_the_sign": "no"}, "the gap, in eV": {"r²SCAN+rVV10": -0.1, "PBEsol": -0.04, "LDA": 0.04, "HSE06": -0.1, "dielectric-dependent hybrid": -0.1, "methods_agree_on_the_sign": "no"}}, "r²SCAN+rVV10_structure": {"cell_A": [[3.977, 3.977, 0.0], [3.846, -3.846, 0.0], [0.0, 0.0, -7.691]], "fractional_positions": {"Ba": "0.9968 0.0000 0.5000", "Sr": "0.9925 0.0000 0.0000; 0.4916 0.5000 0.5000; 0.4922 0.5000 0.0000", "Ti": "0.9888 0.5000 0.7524; 0.9888 0.5000 0.2476; 0.4896 0.0000 0.7523; 0.4896 0.0000 0.2477", "O": "0.0076 0.5000 0.5000; 0.0089 0.5000 0.0000; 0.2572 0.2517 0.7541; 0.5049 0.0000 0.5000; 0.2572 0.2517 0.2459; 0.5082 0.0000 0.0000; 0.2572 0.7483 0.7541; 0.2572 0.7483 0.2459; 0.7529 0.2525 0.7547; 0.7529 0.7475 0.7547; 0.7529 0.2525 0.2453; 0.7529 0.7475 0.2453"}}, "notes_on_the_results": {"doubts": ["The functionals differ more than twofold on the static permittivity normal to the film.", "The functionals differ more than twofold on the polarisation of its ions' shifts, so their static permittivities are for different states.", "The dopants have one of several orientations to the film, the same at every strain. In the stress-free cell, PBEsol's permittivity is 111 normal to this plane, and 111 to 317 over the planes that are equivalent without dopants or distortions.", "In r²SCAN+rVV10, PBEsol and the LDA a field of 1 MV/cm seems to switch the cell to another polarisation or form, which may even lie slightly lower, so the permittivity between the fields includes that jump, and may not be reversible.", "In r²SCAN+rVV10, PBEsol and the LDA the cell is polar, so its permittivity may be a frozen ferroelectric's, and far from that at room temperature.", "In r²SCAN+rVV10 a vibration is so flat that the space group, and the directions of any tilts or polarisation, aren't settled."]}, "run_times": ["a search with the learned potential PET-MAD, 2 runs (20 atoms): 78 to 108 s each on 16 vCPUs (AMD EPYC, Intel Xeon).", "PBEsol relaxation in VASP, 5 runs (20 atoms): 152 to 312 s each on 16 vCPUs (AMD EPYC, Intel Xeon).", "PBEsol forces on displaced atoms in VASP, 7 runs (20 atoms): 566 to 1,272 s each on 16 vCPUs (AMD EPYC, Intel Xeon).", "r²SCAN+rVV10 relaxation in VASP, 3 runs (20 atoms): 1,082 to 1,317 s each on 16 vCPUs (AMD EPYC, Intel Xeon).", "PBEsol permittivity and Born charges by perturbation theory in VASP, 3 runs (20 atoms): 592 to 1,253 s each on 16 vCPUs (AMD EPYC, Intel Xeon).", "r²SCAN+rVV10 forces on displaced atoms in VASP, 8 runs (20 atoms): 453 to 1,040 s each on 16 vCPUs (AMD EPYC, Intel Xeon).", "r²SCAN+rVV10 relaxation under constant forces in VASP, 4 runs (20 atoms): 693 to 1,452 s each on 16 vCPUs (AMD EPYC, Intel Xeon).", "r²SCAN+rVV10 levels on a fine mesh in VASP (20 atoms): 364 s on 16 vCPUs (Intel Xeon).", "PBEsol relaxation under constant forces in VASP, 2 runs (20 atoms): 433 to 974 s each on 16 vCPUs (AMD EPYC).", "PBEsol levels on a fine mesh in VASP, 3 runs (20 atoms): 122 to 202 s each on 16 vCPUs (AMD EPYC, Intel Xeon).", "LDA relaxation in VASP, 2 runs (20 atoms): 386 to 547 s each on 16 vCPUs (AMD EPYC).", "LDA forces on displaced atoms in VASP, 3 runs (20 atoms): 379 to 667 s each on 16 vCPUs (AMD EPYC, Intel Xeon).", "LDA permittivity and Born charges by perturbation theory in VASP (20 atoms): 465 s on 16 vCPUs (Intel Xeon).", "LDA relaxation under constant forces in VASP, 2 runs (20 atoms): 238 to 351 s each on 16 vCPUs (AMD EPYC).", "LDA levels on a fine mesh in VASP (20 atoms): 132 s on 16 vCPUs (AMD EPYC).", "HSE06 single point in VASP, 2 runs (20 atoms): 311 to 370 s each on 32 vCPUs (Intel Xeon).", "dielectric-dependent hybrid single point in VASP (20 atoms): 361 s on 32 vCPUs (AMD EPYC)."]}